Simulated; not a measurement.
{"step": "Cu(hfac)2* → Cu(hfac)* + hfac*", "abbreviations": {"hfac": "hexafluoroacetylacetonate, C5HO2F6"}, "face": "η₂-CuAl(001)", "about": "Part of a network of reactions for the thermal atomic layer deposition of CuAl on itself. The slab was cut from the crystal at rev-vdW-DF2's lattice (a = 12.064, b = 4.085, c = 6.914 Å), and is 11.3 Å thick, with its lowest 70% of atoms held and Al and Cu outermost. That cell is monoclinic, with β = 124.9°. In rev-vdW-DF2 it had the lowest surface energy of 43 endings of 6 low-index faces that aren't polar, each in its smallest cell, at chemical potentials midway between those of the film's equilibria with its two neighbouring solids. In rev-vdW-DF2's tests of this slab with Cl, CO and an adatom, a finer k-mesh than the energies' moved an energy of adsorption by up to 0.02 eV (1.6%), a wider cell (where the site was the same) by 0.01 eV (1.1%), and more held layers by 0.05 eV (3.6%), where the percentages are of those energies' mean size. The film is taken to be this form of the crystal, though it may grow in another, or be amorphous.", "method": "Plane-wave PAW DFT in our DFT code. rev-vdW-DF2 made the structures and vibrations, from starts that learned potentials proposed, and r²SCAN+rVV10, optB88-vdW and RPBE are single points on those structures. optB88-vdW is close kin to rev-vdW-DF2, so their agreement shows little, and RPBE has no dispersion, so it binds large fragments too weakly. A star marks what is adsorbed. Each fragment is alone in its cell on a clean face, where a film that grows is crowded and rough. Energies are electronic, with no zero-point energy unless they say so. The slab is Al72Cu66, with its lowest 96 atoms held, in a cell of 1.48 nm² by 30 Å, with a dipole correction. Its k-mesh is 2×2 shifted for structures and 3×3 shifted for energies, which are extrapolated from a Gaussian smearing of 0.2 eV. Each energy had a search for lower electronic states. rev-vdW-DF2's also tested for a magnet, and the other methods have spin only where it found one. Wavenumbers are with the slab held still, so by the reduced mass the stretch of a bond to one of its atoms is too low, by up to about half where that atom is much the lighter. Reactants and products are each at their lowest found, and apart, from runs that aren't among those timed here. For a metal complex that any cycle doses, a whole silane, H2, O2, O3 and N2O, that is only among the forms in which it lands from the gas. Free molecules and solids were relaxed in rev-vdW-DF2 too, in cells and meshes of their own, and each method has one cutoff for them and the slab. Atoms count as bonded within 1.22 times the sum of their covalent radii plus 0.1 Å, and hollows of different stacking aren't told apart.", "search": "The learned potential PET-MAD began 32 scans, and refined the lowest, which it also tried at 24 other places. Another learned potential climbed from 32 copies of the lowest tops. DFT tried 4 of the lowest paths, and a lower one may exist. Moves between sites and conformers are taken to be faster than the step. One calculator jumped between all these structures, which is the likely cause of any warning on its trajectory's energy.", "known_errors": ["Against 15 barriers of small molecules on Ru, Rh, Ir and NiAl, derived from measurements (three are those of functionals that match molecular beams, one of them RPBE), the mean absolute error was 0.41 eV (46% of the mean size) in rev-vdW-DF2, 0.50 (55%) in r²SCAN+rVV10, 0.35 (39%) in optB88-vdW and 0.16 (18%) in RPBE. On average rev-vdW-DF2 put the 7 from the gas 0.56 eV (77%) too low, the 5 splittings on the surface 0.29 eV (31%) too low and the 3 recombinations 0.28 eV (22%) too high. In rev-vdW-DF2, 29 differences between them of over 0.2 eV (0.87 on average) were 58% off, and 86% had the right sign. So rev-vdW-DF2 missed our pass mark (0.2 eV and 25%, with differences under 50% off and 85% right in sign). RPBE met it. Trends between faces are barely tested. No measured case had a halogen, a precursor or a large ligand, or was on Mo or a silicide.", "In all 26 whole reactions that were checked against tabulated enthalpies (of metal halides, carbonyls and RuO₄), all four methods put the way from the gaseous precursor to the film too far uphill, by a mean 1.6 to 1.9 eV a molecule (47% to 57% of the mean size). Their spread doesn't show this error, and how it's shared among the steps is unknown.", "A random 162 steps were searched again on PET-MAD alone, about three times as hard and from another seed. In rev-vdW-DF2 its top was over 0.1 eV lower (about 14% of a typical barrier) in 24, and that much higher in 11. Only 10 of the lower ones were converged saddles that lead to the products, and those were at most 0.5 eV lower.", "As a test of the program alone, VASP made r²SCAN+rVV10 single points on the same structures for 1099 steps of smaller fragments without spin. Its barriers differed from our DFT code's by a mean 0.004 eV (0.6% of their mean size), and by at most 0.03."], "outcome": "The top is a saddle that was converged on DFT's forces, with a negative curvature along its mode. DFT relaxations from its two sides gave the structures before and after it. Those could stop at 0.05 eV/Å, so either may be a shelf and no true minimum. The Cu–O distance is already 2.43 Å in the minimum before this saddle, which is past what counts as a bond. ", "top_above_the_reactants_eV": {"rev-vdW-DF2": 0.28, "r²SCAN+rVV10": 0.53, "optB88-vdW": 0.2, "RPBE": 0.13, "range": "0.40 eV, 140% of their mean size (0.33 eV without RPBE)"}, "top_above_the_free_molecule_eV": {"rev-vdW-DF2": -4.95, "r²SCAN+rVV10": -4.92, "optB88-vdW": -5.53, "RPBE": -2.5, "range": "3.03 eV, 68% of their mean size (0.61 eV without RPBE)", "signs": "agree"}, "reaction_energy_eV": {"rev-vdW-DF2": -1.48, "r²SCAN+rVV10": -1.35, "optB88-vdW": -1.54, "RPBE": -1.23, "range": "0.31 eV, 22% of their mean size (0.19 eV without RPBE)", "signs": "agree"}, "rates": {"about": "By transition-state theory, at kT/h over the highest in free energy of the top and the two sides, with no tunnelling, diffusion or count of equivalent paths. Where two fragments meet, a constant is per site, and is to be multiplied by both coverages. The adsorbate's atoms vibrate harmonically on a rigid slab, with imaginary modes and those under 50 cm⁻¹ raised to that, which understates the entropy of what is loosely bound.", "°C": [200, 300, 400], "forward": {"rev-vdW-DF2_zero_point_change_to_the_top_eV": -0.02, "rev-vdW-DF2_prefactor_over_the_top_at_300_°C_per_s": "4.7e+12", "log10_rate_constant_per_s": {"rev-vdW-DF2": [9.8, 10.3, 10.7], "r²SCAN+rVV10": [7.2, 8.2, 8.9], "optB88-vdW": [10.7, 11.1, 11.3], "RPBE": [11.5, 11.7, 11.8], "range": [4.3, 3.5, 2.9], "range_without_RPBE": [3.5, 2.9, 2.4]}}, "backward": {"rev-vdW-DF2_zero_point_change_to_the_top_eV": 0.02, "rev-vdW-DF2_prefactor_over_the_top_at_300_°C_per_s": "4.0e+13", "log10_rate_constant_per_s": {"rev-vdW-DF2": [-5.5, -2.1, 0.2], "r²SCAN+rVV10": [-6.7, -3.1, -0.6], "optB88-vdW": [-5.2, -1.9, 0.5], "RPBE": [-1.2, 1.4, 3.3], "range": [5.5, 4.5, 3.9], "range_without_RPBE": [1.5, 1.2, 1.1]}}, "from_the_gas": {"about": "Of an ideal gas that is trapped at every collision, and then either leaves or takes this step, on 15 sites a nm².", "collisions_per_site_and_s_at_10_Pa": [3700.0, 3400.0, 3100.0], "log10_chance_per_collision": {"rev-vdW-DF2": [0.0, 0.0, 0.0], "r²SCAN+rVV10": [0.0, 0.0, 0.0], "optB88-vdW": [0.0, 0.0, 0.0], "RPBE": [0.0, 0.0, 0.0], "range": [0.0, 0.0, 0.0], "range_without_RPBE": [0.0, 0.0, 0.0]}}}, "in_rev-vdW-DF2": {"apart": {"Cu(hfac)2*": "Cu to 3 Al and 2 Cu; O to 1 Al (×3); C to 1 Al", "Cu(hfac)*": "Cu to 3 Al and 2 Cu; O to 1 Al (×2); C to 1 Al", "hfac*": "O to 1 Al (×2); C to 1 Al"}, "along_the_path": {"before": {"eV_against_the_top_on_the_structures_mesh": -0.22, "parting_Cu1–O21_Å": 2.43, "bonded": "Cu to 2 Al and 2 Cu; O to 1 Al (×3); C to 1 Al"}, "top": {"eV_against_the_top_on_the_structures_mesh": 0.0, "parting_Cu1–O21_Å": 3.65, "bonded": "Cu to 1 Al and 1 Cu; O to 1 Al (×3); C to 1 Al"}, "after": {"eV_against_the_top_on_the_structures_mesh": -0.28, "parting_Cu1–O21_Å": 5.12, "bonded": "Cu to 3 Al and 2 Cu; O to 1 Al (×3); C to 1 Al"}}, "at_the_top": {"bonds_to_the_slab_Å": {"Cu1–Cu(s)": [2.34], "Cu1–Al(s)": [2.37], "O7–Al(s)": [1.79], "O16–Al(s)": [1.78], "C20–Al(s)": [2.14], "O21–Al(s)": [1.76]}, "own_bonds_Å": {"Cu1–O2": 1.9, "O2–C3": 1.26, "C3–C4": 1.41, "C4–C6": 1.38, "C6–O7": 1.28, "C6–C8": 1.54, "C8–F9": 1.34, "C8–F10": 1.36, "C8–F11": 1.36, "C3–C12": 1.54, "C12–F13": 1.36, "C12–F14": 1.35, "C12–F15": 1.35, "O16–C17": 1.35, "C17–C18": 1.36, "C18–C20": 1.49, "C20–O21": 1.4, "C20–C22": 1.52, "C22–F23": 1.35, "C22–F24": 1.36, "C22–F25": 1.39, "C17–C26": 1.52, "C26–F27": 1.38, "C26–F28": 1.35, "C26–F29": 1.36}, "bader_charge_e": -3.41, "bader_charges_e": {"Cu1": -0.05, "O2": -1.13, "C3": 0.87, "C4": 0.01, "C6": 0.8, "O7": -1.35, "C8": 1.75, "F9": -0.62, "F10": -0.64, "F11": -0.62, "C12": 1.76, "F13": -0.61, "F14": -0.62, "F15": -0.63, "O16": -1.34, "C17": 0.59, "C18": -0.04, "C20": 0.09, "O21": -1.31, "C22": 1.66, "F23": -0.62, "F24": -0.64, "F25": -0.67, "C26": 1.7, "F27": -0.65, "F28": -0.63, "F29": -0.62}, "work_function_eV": {"clean": 4.1, "with_it": 4.98}, "d_band_centre_of_the_bonded_atoms_when_clean_eV": -3.42, "largest_move_of_a_slab_atom_Å": 0.47, "wavenumbers_cm-1": "21i 22 27 29 33 36 42 42 52 56 65 66 71 82 85 98 101 134 151 156 159 162 208 208 231 235 261 264 277 290 297 300 310 337 363 371 378 429 457 469 481 485 500 501 510 550 550 590 602 614 627 657 682 684 710 718 724 780 786 812 833 875 929 942 1004 1012 1041 1049 1063 1071 1086 1107 1128 1141 1144 1164 1170 1211 1237 1262 1335 1447 1523 1572 1597 3100 3137", "structure_Å": "Cu1 0.00 0.00 1.88; O2 1.16 -0.72 3.20; C3 1.99 -0.27 4.03; C4 3.32 -0.73 4.16; H5 3.87 -0.46 5.06; C6 3.99 -1.47 3.20; O7 3.61 -1.73 2.01; C8 5.33 -2.11 3.58; F9 5.68 -1.93 4.86; F10 6.35 -1.62 2.81; F11 5.28 -3.44 3.34; C12 1.48 0.77 5.05; F13 0.90 0.13 6.10; F14 2.47 1.54 5.53; F15 0.55 1.57 4.49; O16 4.89 1.17 1.96; C17 5.19 2.26 2.69; C18 4.52 3.44 2.74; H19 4.95 4.21 3.39; C20 3.25 3.81 2.05; O21 2.43 2.71 1.77; C22 2.48 4.79 2.94; F23 2.05 4.26 4.10; F24 3.22 5.89 3.24; F25 1.33 5.26 2.31; C26 6.39 2.05 3.58; F27 7.50 1.65 2.87; F28 6.76 3.15 4.28; F29 6.16 1.06 4.48; Cu(s) 1.09 -0.29 -0.17; Al(s) -1.01 1.13 0.06; Al(s) 3.18 -1.77 0.26; Al(s) 5.28 1.08 0.22; Al(s) 3.92 4.81 0.29; Al(s) 1.92 2.12 0.19"}}, "doubts": ["Some of these results are doubtful; see the notes after them."], "notes_on_the_results": {"doubts": ["On PET-MAD the molecule broke as it landed in 43 of 112 tries, so it probably also has a faster way to split than this one."]}, "run_times": ["a search for a fragment's poses with the learned potential PET-MAD (167 atoms): 3,991 s on 16 vCPUs (AMD EPYC).", "a search for a step's saddles with the learned potential PET-MAD (167 atoms): 3,996 s on 16 vCPUs (Intel Xeon).", "rev-vdW-DF2 search for a saddle and its ends in our DFT code, with the learned potential PET-MAD choosing the steps, 3 runs (167 atoms): 920 to 3,912 s each on 16 vCPUs (AMD EPYC, Intel Xeon).", "rev-vdW-DF2 relaxation of a slab in our DFT code (138 atoms): 83 s on 16 vCPUs (AMD EPYC).", "rev-vdW-DF2 single point on a slab in our DFT code, with a search for lower electronic states, 3 runs (138 to 167 atoms): 58 to 1,051 s each on 16 vCPUs (AMD EPYC, Intel Xeon).", "r²SCAN+rVV10 single point on a slab in our DFT code, with a search for lower electronic states, 2 runs (138 to 167 atoms): 311 to 642 s each on 16 vCPUs (AMD EPYC, Intel Xeon).", "optB88-vdW single point on a slab in our DFT code, with a search for lower electronic states, 2 runs (138 to 167 atoms): 238 to 273 s each on 16 vCPUs (Intel Xeon).", "RPBE single point on a slab in our DFT code, with a search for lower electronic states, 2 runs (138 to 167 atoms): 85 to 166 s each on 16 vCPUs (AMD EPYC, Intel Xeon).", "searches for saddles and their ends with a learned potential, and not DFT (167 atoms): 40 s on one shared H100.", "rev-vdW-DF2 force constants of an adsorbate by finite differences in our DFT code, 5 runs (167 atoms): 1,092 to 4,545 s each on 16 vCPUs (AMD EPYC, Intel Xeon)."]}